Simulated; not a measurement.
{"formula": "BaIn(AsO4)2", "space_group": "C2/m", "property": "magnetic moments under pressure", "method": {"name": "r²SCAN, from cells of slightly less and more volume with the shape and atoms relaxed, at 0 K", "program": "dft", "known_error": "In our tests of r²SCAN on three strongly magnetic metals, the net moment's fall with pressure was within 12% of the measured one in two of them, but three times too small in YFe₂, and in 29 crystals whose d ln m/d ln V was 1 or more, another meta-GGA found no magnetic order in half, and typically differed by a factor of two in the rest."}, "notes": ["The remaining notes are on the crystal's structure and ground state.", "r²SCAN can give a metal moments that are too large, or that the real one lacks, and can choose the wrong order."], "caution": "Some of these results are doubtful; see the notes after them.", "values": {"log_moment_slope_with_log_volume": 0.08, "hydrostatic_bulk_modulus_GPa": 42.1}, "structure": {"cell": {"a": 8.408, "b": 5.548, "c": 8.08, "beta": 94.29}, "sites": [["Ba", "2a", 0, 0, 0], ["In", "2c", 0, 0, 0.5], ["As", "4i", 0.3821, 0, 0.713], ["O", "4i", 0.2571, 0, 0.5347], ["O", "4i", 0.305, 0, 0.8971], ["O", "8j", 0.0055, 0.249, 0.2982]], "relaxed_in": "r²SCAN", "starting_structure": "a calculated one from the Alexandria database"}, "ground_state": {"method": "r²SCAN", "program": "dft", "energy_above_hull_meV_per_atom": 117, "magnetic_order": "ferromagnetic", "kind_of_order_is_decided_in_this_method": false}, "notes_on_the_results": {"notes": ["With 2% less and more volume (steps of 0.02 in ln V), and the shape and atoms relaxed, in the same magnetic order, the pressure changes by +0.86 and −0.83 GPa, which is a bulk modulus of 42.1 GPa. Each 1% of volume changes a by 0.64%, b by 0.11% and c by 0.21%, and the angles too.", "The integral of the spin density's size, which is 0.10 μB per atom, changes by −0.16% when squeezed and by +0.18% when stretched, so d ln m/d ln V is 0.08. The net moment doesn't change.", "A small strain leads to a lower energy, so the structure may be unstable, and these results are for it with its symmetry kept.", "The remaining notes are on the crystal's structure and ground state.", "The magnetic order is undecided, since the lowest states are too close to rank with confidence.", "The ground state's Fermi level lies about 0.5 eV below a gap of about 3.5 eV, with 1 hole between them for every 12 atoms. The crystal's carriers and moments are those of holes in its anions' p bands. A functional without exact exchange spreads such holes too far, and so can a hybrid on the same symmetric structure. A real crystal would probably trap them, on single anions or in bonds between two, and not be a magnetic metal."]}, "run_times": {"this_property": ["r²SCAN relaxation in a fixed cell, 7 runs (12 atoms, 486 k-points, spin-polarised): from 25 s (2 steps) to 64 s (4 steps) on 16 vCPUs (AMD EPYC), summing to 4.7 min."]}}